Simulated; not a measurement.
{"formula": "LiOH", "space_group": "P4/nmm", "property": "band gap", "method": {"name": "HSE06, without phonons or spin–orbit coupling, but for the values that name the coupling", "program": "dft"}, "notes": ["The remaining notes are on the crystal's structure and ground state.", "A real form can lie above another if it is made at high pressure or temperature. DFT can also misrank two forms, as r²SCAN puts rutile above anatase, and hcp Co above bcc."], "values": {"band_gap_eV": 6.15, "gap_type": "direct", "valence_top_at": "Γ", "conduction_bottom_at": "Γ", "least_direct_gap_eV": 6.15, "band_gap_with_spin_orbit_eV": 6.14}, "structure": {"origin_choice": 2, "cell": {"a": 3.497, "c": 4.17}, "sites": [["Li", "2a", 0.75, 0.25, 0], ["O", "2c", 0.25, 0.25, 0.2028], ["H", "2c", 0.25, 0.25, 0.4332]], "relaxed_in": "r²SCAN+rVV10", "starting_structure": "a measured one from the Crystallography Open Database"}, "ground_state": {"method": "r²SCAN+rVV10", "program": "dft", "energy_above_hull_meV_per_atom": 7, "band_gap_eV": 4.89, "magnetic_order": "none"}, "notes_on_the_results": {"notes": ["The gap with spin–orbit coupling is HSE06's, less the 0.01 eV that the coupling takes from the gap in r²SCAN on this structure.", "The remaining notes are on the crystal's structure and ground state.", "Its volume ends 6% smaller than in the measured structure from which it began. The calculation leaves out thermal and zero-point expansion.", "The crystal lies 7 meV per atom above another structure of this formula, one from our own calculations in space group P4_2/mbc."], "on_the_method": {"known_error": "In our tests on 19 crystals other than halides to which it gave over 6 eV, HSE06 missed the measured gap, mostly an edge of absorption, by 0.65 eV on average, and was usually too narrow."}}, "run_times": {"this_property": ["HSE06 single point with band energies (6 atoms, 108 k-points, bands at 1 k-point): 5 s on 16 vCPUs (AMD EPYC).", "r²SCAN single point, 2 runs (6 atoms): 5 s (192 k-points) and 5 s (720 k-points) on 4 vCPUs (AMD EPYC).", "r²SCAN single point with band energies, 2 runs (6 atoms, 192 k-points): 4 s (bands at 3 k-points) and 5 s (bands at 123 k-points) on 4 vCPUs (AMD EPYC).", "r²SCAN+SOC single point with band energies (6 atoms, 192 k-points, with a search for the band edges over many further k-points): 6 s on 4 vCPUs (AMD EPYC).", "Together these used 3.0 vCPU-minutes.", "Of these, the runs added for a study of the band edges with spin–orbit coupling (methods run: r²SCAN, r²SCAN+SOC) used 1.7 vCPU-minutes.", "A calculation may also rest on runs that weren't added for it."]}}